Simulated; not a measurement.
{"material": "amorphous As₂₁Te₆₄Se₁₅", "family": "selector and phase-change alloys", "design": {"base": "Te", "second": "Se", "second_percent": 15, "third": "As", "third_percent": 21, "fourth": null, "fourth_percent": 0}, "nominal_atomic_percent": {"As": 21.0, "Se": 15.0, "Te": 64.0}, "method": "One cell of this glass. A learned potential (a NEP) made a melt of about 100 atoms at 1400 K. The DFT code then cooled it on r²SCAN+rVV10's own forces, from 1200 to 300 K at 14 K/ps under 0.3 GPa, at Γ, with large-core PAW datasets, a cutoff of 300 eV, a smearing of 0.15 eV, steps of 10 fs and a loose convergence of the electrons. It then relaxed the atoms and the volume at 0 K, with its usual datasets. One cell's values scatter about the glass's. The load was chosen to bring six trial glasses near their measured densities when a learned potential cooled them. So fast a quench leaves more disorder than a real glass has, and the composition may really crystallise or unmix. The DFT code calculated the cells in r²SCAN+rVV10 at Γ, without spin. A cell counts as relaxed if no force is over 0.15 eV/Å. A learned potential proposes how the ions follow a strain or a field, and directions in which it slides are pinned. That can leave one cell's modulus a fifth too high. The moduli are Voigt's averages, an upper bound. Neighbours are counted within 0.4 Å of the sum of their covalent radii but not across four-membered rings, and their means are over the atoms. The mean bond length averages each kind of bond's median. The formation energy is from the elements' crystals, in the same build and at the same cutoff but on their own k-meshes, with no correction. The electrons' responses are plain r²SCAN's. ε∞ and the Born charges are by perturbation theory, on a shifted 2×2×2 mesh. The spectrum is the DFT code's, of independent electrons on a 2×2×2 mesh, with the empty bands raised by HSE06's shift. Tauc's line is fitted where α is 100,000 to 400,000 per cm. The index is at 1550 nm, from that spectrum alone. The index leaves out the defects' absorption, below the Tauc gap or under 0.25 eV in r²SCAN. From that cut up to the foot of the range of Tauc's fit, or to 0.2 eV above the cut if that is higher, ε₂ is capped by a curve of Tauc's form, (1 − cut/E)², which is scaled to meet the spectrum there, so that ε₂ falls to zero with no step. That shape is a choice. The cut, and the share of ε₂ that the cap keeps, are the whole glass's. A nearly gapless cell's index can be a fifth from the others'.", "check_against_measurements": "None of these values has been checked against measurements.", "atoms_in_the_cell": {"As": 22, "Se": 15, "Te": 66}, "density_g_per_cm3": 5.21, "youngs_modulus_gpa": null, "mean_coordination": 2.33, "mean_bond_length_angstrom": 2.668, "formation_energy_ev_per_atom": 0.095, "static_dielectric_constant": 23.236, "refractive_index": 3.823, "tauc_gap_ev": 0.923, "bulk_modulus_gpa": null, "shear_modulus_gpa": null, "electronic_dielectric_constant": 13.67, "hse06_gap_between_levels_at_gamma_ev": 1.025, "failures": [], "structure_relaxed_by_dft": {"cubic_cell_side_angstrom": 15.308, "positions_angstrom": {"As": [[13.008, 7.771, 10.706], [9.746, 7.835, 2.511], [13.493, 7.936, 2.49], [1.399, 1.751, 7.865], [1.751, 11.006, 2.777], [7.757, 2.629, 4.235], [10.211, 1.095, 6.174], [9.583, 14.2, 11.661], [12.311, 5.981, 9.143], [11.926, 6.991, 12.781], [1.73, 13.764, 5.255], [9.227, 9.588, 14.05], [14.76, 4.239, 5.45], [9.97, 6.431, 0.44], [0.214, 4.774, 7.803], [3.934, 11.446, 10.421], [1.07, 14.47, 14.615], [3.191, 2.159, 13.731], [1.763, 8.612, 3.53], [12.86, 4.727, 12.468], [12.24, 9.612, 8.474], [14.062, 2.721, 9.989]], "Se": [[8.287, 14.9, 13.509], [10.355, 11.944, 2.535], [14.335, 1.265, 8.058], [4.756, 10.688, 12.552], [1.221, 5.657, 4.655], [0.354, 10.699, 0.786], [0.227, 6.186, 13.27], [0.612, 14.406, 1.667], [8.087, 7.557, 14.765], [14.762, 9.052, 4.216], [3.342, 15.124, 14.87], [4.567, 1.929, 8.518], [11.655, 7.212, 3.862], [13.188, 0.876, 4.628], [7.82, 1.405, 6.318]], "Te": [[6.764, 3.52, 11.655], [2.53, 5.685, 7.076], [6.512, 8.797, 3.581], [14.303, 13.316, 8.551], [9.971, 4.077, 4.433], [0.352, 10.835, 11.822], [8.423, 4.341, 0.85], [6.587, 12.753, 13.159], [5.979, 0.078, 2.004], [8.533, 0.47, 9.739], [4.78, 7.433, 10.884], [5.428, 1.35, 12.547], [6.947, 9.133, 11.239], [11.63, 11.173, 12.311], [10.2, 2.55, 14.881], [11.896, 1.944, 2.753], [13.661, 13.195, 1.885], [8.184, 6.429, 4.199], [10.622, 11.26, 9.759], [12.619, 3.783, 14.944], [4.172, 3.773, 0.266], [5.474, 13.497, 9.836], [14.533, 13.075, 5.816], [5.562, 12.272, 5.458], [10.943, 3.392, 7.263], [11.315, 9.528, 0.316], [6.834, 11.998, 7.944], [1.938, 13.016, 11.103], [8.641, 0.679, 2.664], [3.524, 2.872, 4.304], [9.027, 13.061, 4.515], [6.995, 4.842, 7.268], [14.823, 10.617, 8.855], [13.496, 13.244, 12.17], [4.605, 7.268, 2.161], [13.868, 7.959, 14.242], [0.34, 1.814, 4.611], [11.491, 2.041, 9.831], [10.165, 7.206, 8.183], [12.238, 15.225, 0.743], [2.122, 2.896, 1.958], [9.765, 13.376, 0.463], [14.834, 5.618, 2.299], [2.255, 1.575, 10.402], [15.077, 1.188, 11.869], [0.202, 6.811, 10.788], [2.893, 4.547, 11.807], [8.818, 7.064, 10.624], [11.728, 0.104, 12.551], [9.151, 10.53, 5.717], [1.742, 11.797, 14.284], [7.592, 11.325, 0.039], [11.899, 10.737, 6.09], [4.702, 8.09, 5.691], [13.975, 6.911, 7.283], [10.523, 4.149, 11.408], [4.413, 6.315, 13.433], [4.143, 11.372, 1.793], [6.507, 7.54, 7.654], [2.507, 14.681, 7.542], [10.393, 14.574, 8.05], [1.467, 7.31, 1.216], [5.096, 4.226, 9.361], [4.173, 9.077, 0.084], [4.632, 0.271, 4.381], [2.942, 11.486, 6.014]]}}, "notes_on_the_results": {"why_null": "Values of youngs_modulus_gpa, bulk_modulus_gpa and shear_modulus_gpa that aren't known to be sound are left out."}, "run_times": ["melt and quench on a learned NEP in LAMMPS, and an anneal on PET-MAD-S 1.6, of which only 4 hot melts are used here, 6 runs (97 to 103 atoms): 651 to 1,236 s each on 4 vCPUs (AMD EPYC, Intel Xeon).", "r²SCAN+rVV10 dynamics in the DFT code, for one of a quench's four stages, 16 runs (97 to 103 atoms): 176 to 287 s each on one H100.", "r²SCAN+rVV10 relaxation, 4 runs (97 to 103 atoms): 123 to 252 s each on 8 vCPUs (AMD EPYC).", "r²SCAN optical spectrum and HSE06 levels in the DFT code, 4 runs (97 to 103 atoms): 189 to 399 s each on 16 vCPUs (AMD EPYC, Intel Xeon).", "r²SCAN+rVV10 elastic constants in the DFT code, with the ions' moves proposed by the learned potential PET-MAD-S 1.6, 4 runs (97 to 103 atoms): 236 to 632 s each on 16 vCPUs (AMD EPYC, Intel Xeon).", "r²SCAN response to a field in the DFT code, 3 runs (97 to 103 atoms): 24 to 35 s each on one H100.", "r²SCAN+rVV10 force constants in the DFT code, along moves proposed by the learned potential PET-MAD-S 1.6, 3 runs (97 to 103 atoms): 147 to 160 s each on 16 vCPUs (AMD EPYC, Intel Xeon)."]}